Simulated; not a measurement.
{"formula": "W2RhB2", "space_group": "P4/mbm", "property": "relaxed structure and formation energy", "method": {"name": "r²SCAN", "program": "our DFT code", "known_error": "On alloys and other crystals with few anions or none in our tests, it missed measured formation enthalpies by 0.05 eV per atom and volumes by 1.5% on average. Its competing phases and elements may have used any of our builds. Put on one zero, their energies agreed within 0.13 meV per atom in nine of ten, but about one magnetic run in fifty ended in another state."}, "notes": ["A learned potential took the relaxation's first steps, and DFT finished it. No distortion of lower symmetry was looked for, except any that an order of spins or orbitals brings, so the crystal may be unstable against one.", "The values with spin–orbit coupling rest on a further run, with no atom moved. All the others leave it out. In our tests on six compounds, our DFT code and VASP differed by 0.01 eV per atom on average in the coupling's effect on the formation energy.", "The hull is built from a list of measured and predicted phases of these elements, in the same method. Most of those were relaxed by a learned potential and then loosely by DFT, which in a few left the potential's cell as it was.", "In our tests the cohesive energies of 22 transition metals missed by 0.4 eV per atom on average, and a compound carries its elements' errors in proportion.", "The states at the Fermi level are averaged over about 0.1 eV.", "The formation energy is relative to bcc W, fcc Rh and α-rhombohedral B."], "values": {"formation_energy_eV_per_atom": -0.281, "energy_above_hull_meV_per_atom": 83, "cohesive_energy_eV_per_atom": 7.03, "band_gap_eV": 0.0, "states_at_fermi_level_per_eV_per_atom": 0.33, "unenhanced_sommerfeld_coefficient_mJ_per_K2_per_mol_of_atoms": 0.78, "density_g_per_cm3": 14.68, "volume_Å3_per_atom": 11.14, "magnetic_order": "none", "formation_energy_with_spin_orbit_eV_per_atom": -0.267, "band_gap_with_spin_orbit_eV": 0.0, "states_at_fermi_level_with_spin_orbit_per_eV_per_atom": 0.34, "dimensions_of_bonding": 3, "is_polar": false, "nearest_neighbours_Å": {"B–B": 1.8, "Rh–B": 2.22, "W–B": 2.42}, "neighbours": {"W": "6 B (4 at 2.42 and 2 at 2.48 Å), 5 W (1 at 2.66 and 4 at 2.91 Å) and 4 Rh at 2.74 Å", "Rh": "4 B at 2.22 Å and 8 W at 2.74 Å", "B": "1 B at 1.80 Å, 2 Rh at 2.22 Å and 6 W (4 at 2.42 and 2 at 2.48 Å)"}, "shortest_distances_of_other_pairs_Å": {"Rh–Rh": 3.63}, "lowest_mixture_of_other_formulas": [{"formula": "WB", "space_group": "I4_1/amd", "share_of_atoms": 0.7, "formation_energy_eV_per_atom": -0.379, "structure_is_from": "the Materials Project"}, {"formula": "WRh3", "space_group": "P6_3/mmc", "share_of_atoms": 0.2, "formation_energy_eV_per_atom": -0.28, "structure_is_from": "the Materials Project"}, {"formula": "RhB", "space_group": "P6_3/mmc", "share_of_atoms": 0.1, "formation_energy_eV_per_atom": -0.435, "structure_is_from": "the Materials Project"}], "energy_above_that_mixture_meV_per_atom": 83}, "structure": {"cell": {"a": 5.536, "c": 3.635}, "sites": [["W", "4g", 0.1697, 0.6697, 0], ["Rh", "2b", 0, 0, 0.5], ["B", "4h", 0.385, 0.885, 0.5]], "relaxed_in": "r²SCAN", "before_relaxation": {"source": "a calculated one from the Alexandria database", "space_group": "P4/mbm", "cell": {"a": 5.579, "c": 3.655}, "sites": [["W", "4g", 0.1695, 0.6695, 0], ["Rh", "2b", 0, 0, 0.5], ["B", "4h", 0.3851, 0.8851, 0.5]]}}, "notes_on_the_results": {"notes": ["Another structure of this formula, one built by analogy with a form of W₂CoB₂, in space group Immm, lies 73 meV per atom below the crystal. That structure has a formation energy of −0.354 eV per atom and 11.1 Å³ per atom, and is listed with 5 atoms in its primitive cell. On its own mesh of k-points, that structure's gap is zero in r²SCAN.", "No lower state came from starting with parallel spins."]}, "run_times": {"relaxation_and_ground_state": ["The learned potential PET-MAD, first guess at the structure, which DFT may not use (10 atoms): 12 s on 4 vCPUs (AMD EPYC).", "Our DFT code, r²SCAN single point, 5 runs (10 atoms): from 9 s (300 k-points, light settings) to 18 s (300 k-points, spin-polarised, light settings) on 4 vCPUs (Intel Xeon), summing to 73 s.", "Our DFT code, r²SCAN relaxation (10 atoms, 350 k-points, 7 steps): 20 s on 4 vCPUs (Intel Xeon).", "Our DFT code, r²SCAN single point with band energies (10 atoms, 384 k-points, bands at 193 k-points): 12 s on 16 vCPUs (Intel Xeon).", "Our DFT code, r²SCAN single point with density of states (10 atoms, 250 k-points, 2,000-point k-mesh for the density of states): 30 s on 4 vCPUs (Intel Xeon).", "Our DFT code, r²SCAN+SOC single point with density of states (10 atoms, 250 k-points, 2,000-point k-mesh for the density of states): 25 s on 16 vCPUs (Intel Xeon).", "Together these used 19 vCPU-minutes."]}}